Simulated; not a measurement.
{"formula": "CaAgScS3", "space_group": "P2_1/m", "property": "point defect", "of": {"defect": "Fe on Sc's site"}, "method": {"name": "DD-RSH-CAM supercell at one k-point, with the atoms held where r²SCAN left them after a search in PBEsol, and corrected for its size", "program": "VASP 6.6.1, with our DFT code for the band gap and the permittivities, and pydefect 0.10.1 for the correction", "known_error": "Only four levels of V to Ni in semiconductors were checked, which were 0.5 eV from measured ones on average and up to 1.2."}, "notes": ["Charges from +1 to −3 were calculated, in a supercell of 48 atoms whose images lie 10.0 Å apart. There, at one mean-value k-point, away from Γ, VASP relaxed 29 defect structures with PBEsol, and then, with r²SCAN, the best at each charge that the defect held. A relaxation stops, often at its first step in the second functional, once it is predicted to gain under 4 meV more in the first or 8 meV in the second, and that gain is counted. One that runs out of steps may have up to 50 meV left. The size correction (after Kumagai and Oba) uses a static permittivity of 16 to 30 by axis.", "Only the nearest neighbours are listed, so longer bonds may be left out.", "The remaining notes are on the crystal's structure and ground state.", "r²SCAN puts Cu's and Ag's filled d levels too high, so such a compound's gap is typically 0.6 to 1.1 eV too narrow, and can close."], "caution": "Some of these results are doubtful; see the notes after them.", "values": {"host_band_gap_eV": 1.99, "stable_charges": [0, -1], "transition_levels": [{"charges": "0/-1", "above_valence_band_eV": 0.31, "below_conduction_band_eV": 1.68}]}, "structure": {"cell": {"a": 7.275, "b": 3.821, "c": 9.247, "beta": 106.5}, "sites": [["Ag", "2e", 0.112, 0.25, 0.0909], ["Ca", "2e", 0.26, 0.25, 0.7899], ["Sc", "2e", 0.6886, 0.25, 0.6536], ["S", "2e", 0.0659, 0.25, 0.3445], ["S", "2e", 0.567, 0.25, 0.3654], ["S", "2e", 0.6905, 0.25, 0.9583]], "relaxed_in": "r²SCAN", "starting_structure": "a calculated one from the Open Quantum Materials Database"}, "ground_state": {"method": "r²SCAN", "program": "our DFT code", "energy_above_hull_meV_per_atom": 80, "magnetic_order": "none"}, "notes_on_the_results": {"notes": ["VASP then ran DD-RSH-CAM on five of the defect's structures and on the perfect cell, with the atoms held. Those are the states that were stable in r²SCAN or might become so, with any other spin that lay lowest in PBEsol but that neither of the two could hold, and the hybrid hasn't tested any other charge. The valence-band top is the perfect cell's highest level, moved by r²SCAN's step from its k-point to the true top, and the gap of 2.0 eV is DD-RSH-CAM's by our DFT code. DD-RSH-CAM's share of exact exchange falls from 100% at short range to 15% at long range, which is the inverse of the crystal's electronic permittivity, and is half way between at 0.4 Å.", "As the Fermi level rises through the gap, the defect's charge goes from 0 to −1. (0/−1) lies 0.31 eV above the valence-band top and 1.68 eV below the conduction-band bottom. No positive state was found to be stable in the gap (though the crossing (+1/0) lies only 0.09 eV inside the valence band).", "Counting from the valence-band top, the study from r²SCAN's energies, in HSE06's gap of 1.6 eV, has (0/−1) at 0.55 eV; (−1/−2) at 1.50 eV. That puts (0/−1) 1.01 eV and (−1/−2) 0.06 eV below HSE06's conduction-band bottom.", "At a charge of −1, with four unpaired electrons and 97% of the atoms' spin on one Fe, it has 5 S at 2.33 to 2.76 Å and 2 Ag at 2.82 Å, where Sc had 6 S at 2.56 to 2.81 Å and 2 Ag at 3.06 Å (of which 1 S is now 3.93 Å away), and lies 0.5 Å off the site, and one S atom has moved 0.7 Å away from the defect's site. At a charge of 0, with five unpaired electrons and 89% of the atoms' spin on one Fe, it has 5 S at 2.29 to 2.62 Å and 2 Ag at 2.83 Å, where Sc had 6 S at 2.56 to 2.81 Å and 2 Ag at 3.06 Å (of which 1 S is now 3.89 Å away), and lies 0.4 Å off the site, and one S atom has moved 0.7 Å away from the defect's site.", "At a charge of +1 at least one starting structure didn't settle, or rearranged the whole cell, and is left out. Where Fe has a partly filled d or f shell, its levels are less sure, since its structures and spins come from semilocal functionals, and a hybrid too can misplace such a shell."]}, "run_times": {"this_property": ["Our DFT code, r²SCAN DFPT permittivity and Born charges with their ground state (12 atoms, 96 k-points, further k-points of its own for the field's response): 67 s on 16 vCPUs (AMD EPYC).", "Our DFT code, RPA@r²SCAN dielectric matrix at one q-point with its ground state (12 atoms, 2 k-points, 1,028 empty bands, 150 eV screening cutoff): 19 s on 16 vCPUs (AMD EPYC).", "Our DFT code, DD-RSH-CAM single point (12 atoms, 70 k-points): 1.8 min on 16 vCPUs (AMD EPYC).", "Our DFT code, DD-RSH-CAM's screened stand-in single point with band energies (12 atoms, 70 k-points, bands at 2 k-points): 2.3 min on 16 vCPUs (AMD EPYC).", "Our DFT code, r²SCAN single point (12 atoms, 36 k-points): 8 s on 4 vCPUs (AMD EPYC).", "Our DFT code, HSE06 single point with band energies (12 atoms, 70 k-points, bands at 2 k-points): 2.1 min on 16 vCPUs (AMD EPYC).", "Our DFT code, r²SCAN single point with band energies (12 atoms, 80 k-points, bands at 4 k-points): 8 s on 4 vCPUs (AMD EPYC).", "Our DFT code, r²SCAN DFPT Γ-point phonons, permittivity and Born charges with their ground state (12 atoms, 96 k-points, further k-points of its own for the field's response): 1.7 min on 16 vCPUs (AMD EPYC).", "pydefect, finite-size charge corrections, 32 runs: 2 to 3 s each on 4 vCPUs (AMD EPYC), summing to 84 s.", "Its runs, timed or not, include those on the perfect crystal, and the semilocal search for the defect's structures."]}}